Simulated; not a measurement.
{"series": "Capture at the (+4/+3) level of Se on an anion's site, in several hosts", "what_changes": "the host", "about": "These values are gathered from the members' own records, and the series may have further members that aren't given here. A pair of members is compared in the methods that have both. The methods disagree on it if two put it in opposite orders, each by more than any stated margin, and it's otherwise too close to tell if one is within that margin. Signs are counted likewise. A percentage is null where the mean size is within the margin. Agreement between methods doesn't show that they're right.", "quantities": [{"quantity": "the level above the valence band, in eV", "methods_and_checks": ["DFT, in supercells of 120 to 224 sites, with the screened hybrid HSE06, r²SCAN with 1/ε∞ of exact exchange (DD-r²SCAN), the middle-range hybrid HISS and plain r²SCAN. Each has its own band edges and its own curves, along the line between the two charges' minima. A small v is a vacancy. HSE06's levels passed their lab check, missing 55 measured ones, mostly in Si, Ge and GaN, by 0.13 eV on average (10% of the gap), while HISS's and r²SCAN's failed it. HSE06's differences within a host missed by 0.14 eV, nearly their own mean size, its only three in oxides were about 0.4 eV too shallow, and no gate oxide or silicon nitride was checked."], "members": [{"member": "Se_O in bixbyite In₂O₃", "note": "+3 is never the stable charge. Its own record has further notes. In Se_O(+4), Se has left its site. In Se_O(+3), Se has left its site.", "HSE06": 2.01, "DD-r²SCAN": 2.41, "HISS": 2.6, "r²SCAN": 1.09}, {"member": "Se_O in crystalline InGaZnO₄, with Ga and Zn ordered in rows", "note": "It lies on site 2 of O's 4 kinds (1 Ga and 3 In at a mean 2.15 Å in the crystal). +3 is never the stable charge. Its own record has further notes. In Se_O(+4), Se has left its site. In Se_O(+3), Se has left its site.", "HSE06": 1.71, "HISS": 2.34, "r²SCAN": 0.58}, {"member": "Se_O in α-Al₂O₃", "note": "+3 is never the stable charge. Its own record has further notes. In Se_O(+4), Se has left its site.", "HSE06": 3.25, "DD-r²SCAN": 4.27, "HISS": 3.96, "r²SCAN": 2.31}]}, {"quantity": "the mean of the two charges' relaxation energies, in eV", "methods_and_checks": ["DFT, in supercells of 120 to 224 sites, with the screened hybrid HSE06, r²SCAN with 1/ε∞ of exact exchange (DD-r²SCAN), the middle-range hybrid HISS and plain r²SCAN. Each has its own band edges and its own curves, along the line between the two charges' minima. A small v is a vacancy. These missed their lab check: 20 in HSE06, mostly in GaN, were too large by 0.17 eV on average (53% of their mean), as an offset and not a factor, though changes within a host were good to 28%."], "members": [{"member": "Se_O in bixbyite In₂O₃", "note": "+3 is never the stable charge. Its own record has further notes. In Se_O(+4), Se has left its site. In Se_O(+3), Se has left its site. HSE06's, DD-r²SCAN's, HISS's and r²SCAN's rest on an extended curve.", "HSE06": 1.86, "DD-r²SCAN": 2.01}, {"member": "Se_O in crystalline InGaZnO₄, with Ga and Zn ordered in rows", "note": "It lies on site 2 of O's 4 kinds (1 Ga and 3 In at a mean 2.15 Å in the crystal). +3 is never the stable charge. Its own record has further notes. In Se_O(+4), Se has left its site. In Se_O(+3), Se has left its site. HSE06's, DD-r²SCAN's, HISS's and r²SCAN's rest on an extended curve. In r²SCAN the relaxation energy of Se_O(+4) is from a calculated point that the curves leave out, where the carrier has partly spread.", "HSE06": 1.77, "DD-r²SCAN": 1.95, "HISS": 2.05}, {"member": "Se_O in α-Al₂O₃", "note": "+3 is never the stable charge. Its own record has further notes. In Se_O(+4), Se has left its site.", "HSE06": 2.06, "DD-r²SCAN": 2.22, "HISS": 2.23, "r²SCAN": 1.98}]}, {"quantity": "the classical barrier to capturing an electron, in eV, where the level is in the gap and the curves give one under 2.5", "methods_and_checks": ["DFT, in supercells of 120 to 224 sites, with the screened hybrid HSE06, r²SCAN with 1/ε∞ of exact exchange (DD-r²SCAN), the middle-range hybrid HISS and plain r²SCAN. Each has its own band edges and its own curves, along the line between the two charges' minima. A small v is a vacancy. These missed their lab check: half of 16 in HSE06 were 0.12 to 2.3 eV where the measured activation energy is under 0.09, so a high one doesn't show that the real capture is slow."], "members": [{"member": "Se_O in bixbyite In₂O₃", "note": "+3 is never the stable charge. Its own record has further notes. In Se_O(+4), Se has left its site. In Se_O(+3), Se has left its site. HSE06's, DD-r²SCAN's, HISS's and r²SCAN's rest on an extended curve."}, {"member": "Se_O in crystalline InGaZnO₄, with Ga and Zn ordered in rows", "note": "It lies on site 2 of O's 4 kinds (1 Ga and 3 In at a mean 2.15 Å in the crystal). +3 is never the stable charge. Its own record has further notes. In Se_O(+4), Se has left its site. In Se_O(+3), Se has left its site. HSE06's, DD-r²SCAN's, HISS's and r²SCAN's rest on an extended curve.", "HSE06": 0.01, "DD-r²SCAN": 0.01, "HISS": 0.0, "r²SCAN": 0.01}, {"member": "Se_O in α-Al₂O₃", "note": "+3 is never the stable charge. Its own record has further notes. In Se_O(+4), Se has left its site. HSE06's, HISS's and r²SCAN's rest on an extended curve."}]}, {"quantity": "the classical barrier to capturing a hole, in eV, where the level is in the gap and the curves give one under 2.5", "methods_and_checks": ["DFT, in supercells of 120 to 224 sites, with the screened hybrid HSE06, r²SCAN with 1/ε∞ of exact exchange (DD-r²SCAN), the middle-range hybrid HISS and plain r²SCAN. Each has its own band edges and its own curves, along the line between the two charges' minima. A small v is a vacancy. These missed their lab check: half of 16 in HSE06 were 0.12 to 2.3 eV where the measured activation energy is under 0.09, so a high one doesn't show that the real capture is slow."], "members": [{"member": "Se_O in bixbyite In₂O₃", "note": "+3 is never the stable charge. Its own record has further notes. In Se_O(+4), Se has left its site. In Se_O(+3), Se has left its site.", "HSE06": 0.0, "DD-r²SCAN": 0.01, "HISS": 0.01, "r²SCAN": 0.08}, {"member": "Se_O in crystalline InGaZnO₄, with Ga and Zn ordered in rows", "note": "It lies on site 2 of O's 4 kinds (1 Ga and 3 In at a mean 2.15 Å in the crystal). +3 is never the stable charge. Its own record has further notes. In Se_O(+4), Se has left its site. In Se_O(+3), Se has left its site. r²SCAN's rests on an extended curve.", "HSE06": 0.02, "DD-r²SCAN": 0.0, "HISS": 0.0}, {"member": "Se_O in α-Al₂O₃", "note": "+3 is never the stable charge. Its own record has further notes. In Se_O(+4), Se has left its site.", "r²SCAN": 0.02}]}]}